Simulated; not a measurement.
{"property": "how strain changes a point defect's energies", "host": "zinc-blende GaSb", "formula": "GaSb", "defect": "Ga on a site of Sb paired with Te on a site of Sb", "symbol": "Ga_Sb–Te_Sb", "method": "Plane-wave PAW DFT, in a supercell of 256 sites with one k-point away from Γ, Gaussian smearing of 0.01 eV and no symmetry, at 0 K and without vibrations, dispersion or spin–orbit coupling. Each charge starts from its own lowest site, structure and spin, which a search of many sites, rebonded shapes and random moves had found in r²SCAN and HSE06, without strain and with an older build. HSE06 relaxed the atoms to 0.005 eV/Å without strain, and to 0.01 at each strain of the series. DD-r²SCAN and r²SCAN each moved the atoms again, without strain. Each method has its own lattice and elastic constants, and its cutoff's middle is 390 eV in HSE06, 450 eV in DD-r²SCAN and 450 eV in r²SCAN. DD-r²SCAN is a dielectric-dependent global hybrid on r²SCAN, whose 6.5% of exact exchange is the inverse of r²SCAN's optical permittivity. Each relaxed cell was searched for lower electronic states. A strained one starts from the unstrained structure and magnetic order, so another form may come lower under strain. Dipoles come from the stress less the perfect supercell's, averaged over the defect's own symmetry. Charged formation energies have Kumagai and Oba's correction, with r²SCAN's static permittivity and its slope in the strain. Their dipoles take the band edge's own slope, in place of the program's estimated offset.", "known_error": "Against measurements, and as a share of their mean size, HSE06 missed the volumes of 12 dopants in Si, Ge, GaAs and diamond by 20% on average, the pressure shifts of 16 levels in Si, Ge, GaAs and InP by 19%, and the traceless dipoles of 6 defects in Si and diamond by 26%, with every clear sign right. Most of those levels' shifts are largely the band's own. No other host was checked, and so no oxide or nitride.", "definitions": "Strain and stress are positive in tension. The conventional cell's a lies along x and its b in the plane of x and y, and tensors are listed as xx, yy, zz, yz, xz and xy. The elastic dipole is minus the formation energy's slope in the strain, with the atoms' chemical potentials fixed. The relaxation volume is that energy's slope in the pressure, where 1 Å³ is 6.24 meV/GPa. It's the crystal's change of volume at a fixed number of sites. An atom's listed neighbours are only its nearest, and may leave out bonds that are over about a tenth longer. A charged defect's values depend on where its electrons go, and have the Fermi level tied to the valence band's top unless they name the conduction band. Where a strain splits either edge, dipoles and slopes take its mean, while the series takes the highest valence state and the lowest conduction one. Under biaxial strain the crystal is a film on the named plane with a free face, and under uniaxial stress a bar along the named direction with free sides, both by linear elasticity. Slopes are for the printed orientation under each equivalent plane or direction. The series takes at each sign the one that lowers the energy most, as if the defect could turn.", "notes": [], "host_crystal": {"space_group": "F-43m", "a_b_c_Å": {"HSE06": [6.141, 6.141, 6.141], "DD-r²SCAN": [6.122, 6.122, 6.122], "r²SCAN": [6.132, 6.132, 6.132]}, "volume_per_atom_Å3": {"HSE06": 28.94, "DD-r²SCAN": 28.68, "r²SCAN": 28.82}, "bulk_modulus_GPa": {"HSE06": 54, "DD-r²SCAN": 55, "r²SCAN": 54}, "elastic_constants_in_HSE06_GPa": {"C11": 87, "C12": 37, "C44": 44}, "band_gap_eV": {"HSE06": 0.73, "DD-r²SCAN": 0.73, "r²SCAN": 0.42}, "gap_under_pressure_meV_per_GPa": {"HSE06": 153.1, "DD-r²SCAN": 145.1, "r²SCAN": 141.1}, "dipole_to_add_per_unit_charge_for_the_conduction_band_in_HSE06_eV": [8.2, 8.2, 8.2, 0.0, 0.0, 0.0]}, "states": [{"charge": -1, "net_spin_μB": 0, "structure_in_HSE06": {"point_group_within_0.04_Å": "m", "in_words": "One Te has 4 Ga at 2.73 to 2.85 Å, and lies on a site of Sb, which in the perfect crystal has 4 neighbours at a mean 2.66 Å. One Ga has 4 Ga at 2.43 to 2.45 Å, and lies on a site of Sb, which in the perfect crystal has 4 neighbours at a mean 2.66 Å.", "nearest_atoms_Å": ["Ga -1.54 -1.54 -0.03", "Te 1.54 1.54 0.03", "Ga -0.11 -2.96 -1.39", "Ga -2.96 -0.11 -1.39", "Ga -0.19 -0.19 1.49", "Ga -2.93 -2.93 1.44", "Ga 3.13 3.13 1.59", "Ga -0.04 3.11 -1.58", "Ga 3.11 -0.04 -1.58"]}, "Bader_charges_and_volumes_in_HSE06": "Te -0.62 e and 40.9 Å³; Ga +0.06 e and 23.0 Å³; the perfect host's Ga +0.44 e and 20.6 Å³; the perfect host's Sb -0.44 e and 37.3 Å³", "elastic_dipole_eV": {"HSE06": [-1.4, -1.4, -1.1, -0.2, -0.2, 0.0], "DD-r²SCAN": [-1.9, -1.9, -1.6, -0.2, -0.2, 0.0], "r²SCAN": [-2.0, -2.0, -1.7, -0.2, -0.2, 0.0]}, "relaxation_volume_Å3": {"HSE06": -3.8, "DD-r²SCAN": -5.2, "r²SCAN": -5.6}, "relaxation_volume_with_the_Fermi_level_at_the_conduction_band_Å3": {"HSE06": -28.4, "DD-r²SCAN": -28.4, "r²SCAN": -28.2}, "slopes_of_the_formation_energy": {"meV_per_%_of_biaxial_strain": {"(0 0 1)": {"HSE06": 18, "DD-r²SCAN": 24, "r²SCAN": 25}, "(0 1 0), (1 0 0)": {"HSE06": 13, "DD-r²SCAN": 19, "r²SCAN": 20}}, "meV_per_%_of_strain_under_uniaxial_stress": {"[1 1 0], [1 -1 0], [0 1 1], [1 0 1]": {"HSE06": 8, "DD-r²SCAN": 11, "r²SCAN": 12}, "[1 0 -1], [0 1 -1]": {"HSE06": 5, "DD-r²SCAN": 8, "r²SCAN": 8}}}}], "agreement_of_the_methods": "Each of the defect's volumes and slopes has 3 methods. Of the 6 that aren't close to zero, they agree on every sign, and their range is a median 29% of the largest size.", "series_in_HSE06": {"hydrostatic_pressure": {"volume_change_%": [-1.5, 0.0, 1.5], "pressure_GPa": [0.83, 0.0, -0.77], "band_gap_eV": [0.858, 0.734, 0.612], "charge_-1": {"change_in_formation_energy_meV": [-22, 0, 17], "mean_distance_from_Te_to_its_4_nearest_Ga_Å": [2.754, 2.771, 2.788], "mean_distance_from_Ga_to_its_4_nearest_Ga_Å": [2.427, 2.44, 2.453]}}, "biaxial_strain_on_(0 0 1)_unless_another_is_named": {"strain_%": [-2.0, -1.0, 0.0, 1.0, 2.0], "stress_GPa": [-2.0, -0.96, 0.0, 0.9, 1.73], "volume_change_per_unit_strain": 1.16, "band_gap_eV": [0.836, 0.788, 0.734, 0.565, 0.399], "rise_of_the_valence_top_beyond_its_mean_slope_meV": [84, 40, 0, 73, 143], "what_spin–orbit_coupling_would_add_to_that_rise_meV": [4, 1, 0, -33, -59], "charge_-1": {"plane": ["(0 0 1)", "(0 0 1)", null, "(0 1 0)", "(0 1 0)"], "change_in_formation_energy_meV": [-132, -61, 0, -63, -128], "mean_distance_from_Te_to_its_4_nearest_Ga_Å": [2.746, 2.759, 2.771, 2.784, 2.797], "mean_distance_from_Ga_to_its_4_nearest_Ga_Å": [2.421, 2.431, 2.44, 2.45, 2.461]}}, "uniaxial_stress_along_[1 1 0]_unless_another_is_named": {"strain_%": [-1.0, 0.0, 1.0], "stress_GPa": [-0.93, 0.0, 0.88], "volume_change_per_unit_strain": 0.56, "band_gap_eV": [0.717, 0.734, 0.653], "rise_of_the_valence_top_beyond_its_mean_slope_meV": [61, 0, 34], "what_spin–orbit_coupling_would_add_to_that_rise_meV": [-27, 0, -6], "charge_-1": {"direction": ["[1 1 0]", null, "[1 0 -1]"], "change_in_formation_energy_meV": [-71, 0, -31], "mean_distance_from_Te_to_its_4_nearest_Ga_Å": [2.764, 2.771, 2.778], "mean_distance_from_Ga_to_its_4_nearest_Ga_Å": [2.436, 2.44, 2.445]}}}, "run_times": ["HSE06 relaxation and search for lower states of the perfect supercell, in the DFT code (256 atoms): 101 s on one H100.", "HSE06 relaxation and search for lower states, in the DFT code (256 atoms): 124 s on one H100.", "HSE06 relaxations and searches for lower states under strain of the perfect supercell, in the DFT code, 5 runs (256 atoms): 193 to 376 s each on one H100.", "HSE06 relaxations and searches for lower states under strain, in the DFT code (256 atoms): 792 s on one H100.", "DD-r²SCAN relaxation and search for lower states of the perfect supercell, in the DFT code (256 atoms): 137 s on one H100.", "DD-r²SCAN relaxation and search for lower states, in the DFT code (256 atoms): 133 s on one H100.", "r²SCAN relaxation and search for lower states of the perfect supercell, in the DFT code (256 atoms): 336 s on 32 vCPUs (Intel Xeon).", "r²SCAN relaxation and search for lower states, in the DFT code (256 atoms): 704 s on 32 vCPUs (AMD EPYC 9755)."]}